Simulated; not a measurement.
{"formula": "Cd5TeS4", "space_group": "I-4m2", "property": "point defect", "of": {"defect": "Eu on Cd's site", "site": ["Cd", "2a", 0, 0, 0]}, "method": {"name": "r²SCAN+rVV10 supercell at one k-point, searched from several starting structures in PBEsol, corrected for its size, and set against HSE06's band edges", "program": "VASP 6.6.1, with our DFT code for the band edges and the permittivity, and pydefect 0.10.1 for the correction", "known_error": "Levels of a 4f shell weren't checked against measurement, but in r²SCAN Eu's lay 1.1 and 2.9 eV nearer the valence band, in two crystals, than an empirical model of spectra puts them; formation energies were 0.5 eV off for Schottky and Frenkel pairs, nearly all in halides, and a like calculation of neutral oxygen vacancies was 0.8 eV off."}, "notes": ["Each charge's spin was set by Hund's rule. Only the nearest neighbours are listed, so longer bonds may be left out.", "The remaining notes are on the crystal's structure and ground state.", "Without spin–orbit coupling, a narrow gap in r²SCAN+rVV10 of a compound of Sb, Te, Hg or Tl can be too wide as well as too narrow.", "With spin–orbit coupling a gap in r²SCAN+rVV10 is usually too narrow, so it needn't be nearer the real one than the gap without."], "caution": "Some of these results are doubtful; see the notes after them.", "values": {"host_band_gap_eV": 1.38, "stable_charges": [1, 0], "transition_levels": [{"charges": "+1/0", "above_valence_band_eV": 0.46, "below_conduction_band_eV": 0.92}], "formation_energy_with_fermi_level_at_valence_band_top_eV": {"+1": 0.52, "0": 0.99}, "formation_energy_with_fermi_level_in_mid_gap_eV": 0.99, "growth_for_these_energies": {"favours_the_defect": "most", "chemical_potentials_from_elements_at_0_K_eV": {"Eu": -3.42, "Cd": 0.0}, "in_equilibrium_with": ["the phases into which the crystal would decompose, in its place", "solid CdS from the Materials Project", "solid EuS from the Materials Project"]}, "unpaired_electrons": {"+1": 6, "0": 7}, "capture_of_a_carrier": {"charge_before": 1, "captures": "electron", "zero_phonon_line_eV": 0.92, "relaxation_energy_eV": 0.09, "mean_phonon_energy_meV": null, "huang_rhys_factor": null, "classical_barrier_to_nonradiative_capture_eV": null, "emission_peak_if_radiative_eV": 0.83, "emission_width_at_300_K_eV": 0.16}}, "structure": {"cell": {"a": 4.256, "c": 29.538}, "sites": [["Cd", "2a", 0, 0, 0], ["Cd", "4e", 0, 0, 0.1896], ["Cd", "4e", 0, 0, 0.4056], ["Te", "2c", 0, 0.5, 0.25], ["S", "4f", 0, 0.5, 0.0472], ["S", "4f", 0, 0.5, 0.6418]], "relaxed_in": "r²SCAN+rVV10", "starting_structure": "a calculated one from the Materials Project"}, "ground_state": {"method": "r²SCAN+rVV10", "program": "our DFT code", "energy_above_hull_meV_per_atom": 23, "magnetic_order": "none"}, "notes_on_the_results": {"notes": ["Charges from +1 to −1 were calculated, in a supercell of 50 atoms whose images lie 9.5 Å apart. There, at one mean-value k-point, away from Γ, VASP relaxed eleven defect structures with PBEsol, and then, with r²SCAN+rVV10, the best at each charge that the defect held. A relaxation stops, often at its first step in the second functional, once it is predicted to gain under 4 meV more in the first or 8 meV in the second, and that gain is counted. One that runs out of steps may have up to 50 meV left. The size correction (after Kumagai and Oba) uses a static permittivity of 9.4 to 9.6 by axis. Of three sites it is on the one that is lowest at a charge of +1, by 0.01 and 0.45 eV in PBEsol. Its other charges were started only there, and on another site its levels may differ.", "Aligned by the mean electrostatic potential, HSE06's valence-band top lies 0.24 eV below r²SCAN+rVV10's, and its conduction-band bottom 0.24 eV above r²SCAN+rVV10's, whose gap is 0.89 eV with the supercell's settings. These values leave out spin–orbit coupling, which narrows the ground state's gap by 0.15 eV. Unless it is said below, a deep level stays put while those edges move, so its depth changes by that edge's shift.", "At a charge of +1, with six unpaired electrons and 94% of the atoms' spin on one Eu, it has 4 S at 2.73 Å, where Cd had 4 S at 2.54 Å. At a charge of 0, with seven unpaired electrons and 98% of the atoms' spin on one Eu, it has 4 S at 2.77 Å, where Cd had 4 S at 2.54 Å.", "These energies put the crystal 23 meV per atom above its competing phases of other formulas, which is within the functional's error, so it is taken as level with them, which narrows the chemical potentials' range or fixes them.", "At a charge of +1 the defect can capture an electron from the conduction-band bottom, which frees 0.92 eV. The atoms then move, by 1.3 amu^½ Å in mass-weighted distance, and give 0.09 eV to phonons, so the emission peaks at 0.83 eV. Of that relaxation, 0.06 eV is the correction for the cell's size, mostly for the ions' polarisation beyond it. The motion and its forces are only those within the cell. They relax too little within the cell for the phonons' energy to be told from noise, but by a classical estimate the band is 0.16 eV wide at half its height at 300 K. As it came, that energy is 24 meV, for a Huang–Rhys factor of 3.8, which is only for information. The two states' parabolas cross 1.9 eV up, which is the classical barrier to capture without light. Any error in HSE06's gap passes into these energies. This isn't the light of a transition within Eu's own d or f shells, which wasn't calculated. With so little relaxation the barrier can't be told from noise either. In our tests in GaN, this method's emission peaks were 0.15 to 0.9 eV too low.", "At a charge of +1 at least one starting structure didn't settle, or rearranged the whole cell, and is left out. Where Eu has a partly filled d or f shell, its levels are less sure, since r²SCAN misplaces such a shell. Spin–orbit coupling is left out, though it is strong in the f shell of Eu.", "With the Fermi level at the valence-band top, the formation energy is 3.52 eV at a charge of −1. By these runs that charge is never stable, and in a larger cell the defect may not keep it.", "The remaining notes are on the crystal's structure and ground state.", "Learned potentials relaxed some other structures of this formula and put them higher, and DFT didn't calculate them, so one may still be lower."]}, "run_times": {"this_property": ["Our DFT code, r²SCAN single point, 2 runs (10 atoms): 16 s (49 k-points) and 19 s (144 k-points) on 4 vCPUs.", "Our DFT code, r²SCAN single point with band energies, 2 runs (10 atoms, 100 k-points): 25 s (bands at 16 k-points) and 37 s (bands at 75 k-points) on 4 vCPUs (AMD EPYC).", "Our DFT code, HSE06 single point with band energies (10 atoms, 81 k-points, bands at 1 k-point): 1.8 min on 16 vCPUs (Intel Xeon).", "Our DFT code, r²SCAN single point with band energies (10 atoms, 81 k-points, bands at 4 k-points): 7 s on 4 vCPUs (AMD EPYC 9R45).", "Our DFT code, r²SCAN DFPT Γ-point phonons, permittivity and Born charges with their ground state (10 atoms, 100 k-points, 675-point k-mesh for the density and further k-points of its own for the field's response): 9 s on one H100 GPU.", "pydefect, finite-size charge corrections, 11 runs: 2 to 3 s each on 4 vCPUs, summing to 25 s.", "Its runs, timed or not, include those on the perfect crystal, and any on an element, but not those behind its hull of competing phases."]}}